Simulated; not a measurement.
{"formula": "C2H16N4O18P2U2", "space_group": "P-1", "property": "band gap", "method": {"name": "HSE06, without phonons or spin–orbit coupling, but for the values that name the coupling", "program": "dft"}, "notes": ["The nitrate ion also absorbs light near 4.1 eV, by an excitation within the ion, which a band gap leaves out (in water at 303 nm: Holliman et al., 2017, Sci. Rep. 7, 11105).", "HSE06's band edges were sought on its k-mesh, at points where the ground state's bands lie at or near their edges, and where its own levels pointed to a narrower gap. So a place that symmetry doesn't fix is usually taken from those bands, and is only rough.", "The change that spin–orbit coupling makes to the gap is from HSE06 made self-consistent with it.", "Coordinates of k are in the reciprocal axes of the conventional cell."], "values": {"band_gap_eV": 4.72, "gap_type": "direct", "valence_top_at": "near k = (0, 0.33, −0.33)", "conduction_bottom_at": "near k = (0, 0.33, −0.33)", "least_direct_gap_eV": 4.72, "band_gap_with_spin_orbit_eV": 4.49, "least_direct_gap_with_spin_orbit_eV": 4.49}, "structure": {"cell": {"a": 7.045, "b": 7.419, "c": 9.504, "alpha": 108.5, "beta": 99.3, "gamma": 102.04}, "sites": [["N", "2i", 0.0135, 0.2882, 0.1984], ["N", "2i", 0.3687, 0.2294, 0.9435], ["H", "2i", 0.2831, 0.2146, 1.0184], ["H", "2i", 0.2792, 0.2238, 0.8442], ["H", "2i", 0.3438, 0.4106, 0.5367], ["H", "2i", 0.3378, 0.6069, 0.0303], ["H", "2i", 0.4114, 0.0889, 0.2516], ["H", "2i", 0.3715, 0.8116, 0.7403], ["H", "2i", 0.4249, 0.1072, 0.9123], ["H", "2i", 0.4267, 0.556, 0.8629], ["U", "2i", 0.1491, 0.7256, 0.3252], ["C", "2i", 0.4664, 0.5838, 0.9847], ["P", "2i", 0.3227, 0.2347, 0.5663], ["O", "2i", 0.0421, 0.8902, 0.851], ["O", "2i", 0.0928, 0.7213, 0.134], ["O", "2i", 0.1021, 0.6045, 0.7618], ["O", "2i", 0.158, 0.2204, 0.6532], ["O", "2i", 0.1944, 0.3843, 0.2154], ["O", "2i", 0.1995, 0.7244, 0.5151], ["O", "2i", 0.2674, 0.0668, 0.4109], ["O", "2i", 0.481, 0.7509, 0.33], ["O", "2i", 0.5026, 0.1064, 0.1875]], "relaxed_in": "r²SCAN+rVV10", "starting_structure": "a measured one from the Crystallography Open Database"}, "ground_state": {"method": "r²SCAN+rVV10", "program": "dft", "energy_above_hull_meV_per_atom": 290, "band_gap_eV": 2.89, "band_gap_with_spin_orbit_eV": 2.6, "magnetic_order": "none"}, "notes_on_the_results": {"notes": ["The conduction bands are as low at Γ, to within 0.01 eV.", "A uranyl group also absorbs light from about 2.5 eV (Skrodzki et al., 2018, Sci. Rep. 8, 11629), by an excitation within the group, which a band gap leaves out.", "The remaining notes are on the crystal's structure and ground state.", "Its volume ends 5% smaller than in the measured structure from which it began. The calculation leaves out thermal and zero-point expansion."]}, "run_times": {"this_property": ["HSE06 single point with band energies (44 atoms, 36 k-points, bands at 2 k-points): 4.1 min on 32 vCPUs (AMD EPYC).", "HSE06 single point with band energies (44 atoms, 12 k-points, bands at 3 k-points): 1.9 min on 16 vCPUs (AMD EPYC).", "HSE06+SOC single point with band energies (44 atoms, 12 k-points, bands at 3 k-points): 12 min on 32 vCPUs (Intel Xeon).", "Together these used 9.2 vCPU-hours."]}}